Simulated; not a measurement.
{"formula": "MnFe3O5", "space_group": "Cmcm", "property": "dielectric response", "method": {"name": "r²SCAN+U (U = 1.7 eV on Mn and 2.5 eV on Fe) finite displacements for the vibrations and the Born charges, by forces and Berry phases, and HSE06 perturbation theory for the electronic permittivity, at 0 K, in its magnetic order and averaged over that order's domains", "program": "dft", "known_error": "In our tests of this method on magnetic insulators in which HSE06 gave a value, most of them with a U, the electronic permittivity was typically 5% from the measured one (12 crystals, whose mean errors reached 10%), and the static one typically 7% (15, many measured at room temperature, whose mean errors reached 21%)."}, "notes": ["Perturbation theory here doesn't take r²SCAN with spin, so the electronic permittivity is HSE06's, on the same structure.", "The indices and the reflectance, at normal incidence, hold well below the gap and above the vibrations, and the polarisability is by Clausius and Mossotti's relation. A single permittivity is a mean over directions, and the single index and the reflectance follow from the mean electronic permittivity. The principal indices are listed lowest first, and the birefringence is their spread.", "Tensors have x along a and y in the plane of a and b, and a Born tensor is that of the atom at its site's listed position, with a row for each direction of the field. An element's sites are numbered in the structure's order.", "The listed frequencies are harmonic, at Γ and transverse, with each degenerate set given once. Stability away from Γ wasn't calculated.", "The remaining notes are on the crystal's structure and ground state.", "In our tests on oxides, the gap in r²SCAN with a U missed measured ones by 0.5 eV on average, and was about as often too wide as too narrow.", "r²SCAN+U can choose the wrong magnetic order, or give one to a crystal that really has none."], "caution": "Some of these results are doubtful; see the notes after them.", "values": {"static_permittivity": 24.1, "electronic_permittivity": 6.08, "ionic_permittivity": 18.0, "refractive_index": 2.47, "principal_refractive_indices": [2.38, 2.449, 2.566], "birefringence": 0.186, "reflectance_below_the_gap": 0.179, "electronic_polarisability_Å3_per_formula_unit": 13.8, "static_permittivity_tensor": [[21.5, 0, 0], [0, 19.9, 0], [0, 0, 30.9]], "electronic_permittivity_tensor": [[6.0, 0, 0], [0, 6.58, 0], [0, 0, 5.66]], "born_charges_e": [{"site": "Mn", "mean": 2.59, "tensor": [[2.51, 0, 0], [0, 2.81, 0], [0, 0, 2.45]]}, {"site": "Fe1", "mean": 2.03, "tensor": [[2.01, 0, 0], [0, 2.21, 1.38], [0, 0.61, 1.87]]}, {"site": "Fe2", "mean": 3.82, "tensor": [[4.15, 0, 0], [0, 3.43, -0.32], [0, -0.12, 3.89]]}, {"site": "O1", "mean": -2.5, "tensor": [[-1.63, 0, 0], [0, -2.26, 0], [0, 0, -3.63]]}, {"site": "O2", "mean": -2.5, "tensor": [[-2.8, 0, 0], [0, -2.64, -0.1], [0, 0.39, -2.06]]}, {"site": "O3", "mean": -2.38, "tensor": [[-2.79, 0, 0], [0, -2.17, -0.3], [0, 0.15, -2.18]]}], "infrared_active_frequencies_cm-1": [85, 114, 152, 165, 168, 182, 192, 223, 275, 288, 289, 299, 311, 345, 360, 383, 410, 444, 483, 491, 544, 561, 585], "permittivity_that_each_adds": [1.46, 0.01, 1.56, 0.04, 0.03, 2.43, 0.88, 0.06, 0.96, 0.71, 1.7, 3.64, 0.74, 0.02, 0.74, 1.73, 0.73, 0.23, 0.22, 0.0, 0.02, 0.0, 0.08], "other_optical_frequencies_cm-1": [49, 95, 102, 143, 149, 156, 165, 179, 242, 267, 278, 284, 287, 294, 312, 319, 336, 358, 368, 408, 430, 431, 444, 455, 533, 538, 551, 634], "highest_polar_longitudinal_frequency_cm-1": 647}, "structure": {"cell": {"a": 2.947, "b": 9.951, "c": 12.567}, "sites": [["Mn", "4c", 0, 0.4868, 0.25], ["Fe", "4a", 0, 0, 0], ["Fe", "8f", 0, 0.2622, 0.6127], ["O", "4c", 0, 0.8319, 0.25], ["O", "8f", 0, 0.0983, 0.1411], ["O", "8f", 0, 0.3501, 0.0475]], "relaxed_in": "r²SCAN+U (U = 1.7 eV on Mn and 2.5 eV on Fe)", "starting_structure": "a calculated one from the Open Quantum Materials Database"}, "ground_state": {"method": "r²SCAN+U", "program": "dft", "energy_above_hull_meV_per_atom": 52, "magnetic_order": "antiferromagnetic", "kind_of_order_is_decided_in_this_method": false}, "notes_on_the_results": {"notes": ["Of the 18.0 that the ions add to the mean permittivity, 3.64 comes from the vibration at 299 cm⁻¹ (kinetic energy 84% O and 15% Fe), 2.43 from that at 182 cm⁻¹ (79% Fe and 14% O) and 1.73 from that at 383 cm⁻¹ (51% O and 48% Fe). The lowest vibration that adds 0.1 or more is at 85 cm⁻¹ (58% Fe, 31% O and 11% Mn), and adds 1.46. The polar vibrations' mean frequency, weighted by what each adds and taken over inverse squares, is 192 cm⁻¹.", "The lowest optical vibration's kinetic energy is 74% Fe and 26% O, and the highest one's 86% O and 12% Fe.", "Where the gap without exact exchange is narrow or closed, as it is here, HSE06's electronic permittivity can be far off.", "The structure's symmetry forbids piezoelectricity.", "For comparison, the crystal was relaxed again and calculated wholly in PBEsol, with a U of 3.5 eV on Fe and 3.9 eV on Mn. Its volume there is 0.5% smaller. That gives a mean electronic permittivity of 8.05 and a static one of 27.7, with the lowest vibration at 46 cm⁻¹. That relaxation, and any run in PBEsol with phonons or Berry phases, count in this record's times, but not in its values.", "The remaining notes are on the crystal's structure and ground state.", "The lowest calculated mixture of competing phases rests on the fitted energy of Fe, with which that metal's compounds are usually off by 0.1 eV for each of its atoms, and seldom by over 0.3. Alloys and other metal-rich compounds of Fe are left out in r²SCAN+U, and one of them might lower the mixture.", "The magnetic order is undecided, since the lowest states are too close to rank with confidence.", "The gap depends on the order: in r²SCAN+U and on the same k-points, another state, with a net moment of 1.0 μB per formula unit, has a gap that is 0.69 eV narrower.", "In its magnetic order, a distortion strains the crystal by up to 0.3% and shifts atoms by up to 0.04 Å, which is averaged out in the structure that is given."]}, "run_times": {"this_property": ["r²SCAN+U finite-difference Γ-point phonons with their ground state (36 atoms, 64 k-points, spin-polarised): 2.3 h on 16 vCPUs (AMD EPYC).", "r²SCAN+U single point with Berry-phase polarisation, 30 runs (36 atoms, 147 k-points, spin-polarised): 6.0 to 33 min each on 16 vCPUs, summing to 7.8 h.", "HSE06 single point (36 atoms, 24 k-points, spin-polarised): 23 min on 16 vCPUs (AMD EPYC).", "HSE06 DFPT permittivity and Born charges with their ground state (36 atoms, 24 k-points, spin-polarised): 95 min on 32 vCPUs (AMD EPYC).", "PBEsol+U single point, 2 runs (36 atoms, 24 k-points, spin-polarised): 39 to 52 s each on 4 vCPUs.", "PBEsol+U single point (36 atoms, 126 k-points, spin-polarised): 27 s on 16 vCPUs (AMD EPYC).", "PBEsol+U search for the lowest filling of the orbitals (36 atoms, 10 k-points, spin-polarised, light settings): 2.9 min on 4 vCPUs (AMD EPYC).", "PBEsol+U relaxation (36 atoms, 24 k-points, spin-polarised, 7 steps): 27 s on 16 vCPUs (AMD EPYC).", "PBEsol+U single point with band energies, 3 runs (36 atoms, 126 k-points, spin-polarised): from 34 s (bands at 29 k-points) to 55 s (bands at 79 k-points) on 16 vCPUs (AMD EPYC), summing to 2.3 min.", "PBEsol+U DFPT Γ-point phonons, permittivity and Born charges with their ground state (36 atoms, 72 k-points, 96-point k-mesh for the field's response in a reduced basis, spin-polarised): 2.8 h on 32 vCPUs (AMD EPYC).", "Together these used 310 vCPU-hours."]}}